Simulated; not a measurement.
{"formula": "LaNiZn2", "space_group": "Cmcm", "property": "orbital make-up of the electronic states", "method": {"name": "r²SCAN, with Löwdin's projections of the states", "program": "our DFT code", "known_error": "In our tests on 61 crystals, our DFT code and VASP agreed within 0.05 eV on a centre and 1 point on a share nine times in ten, but another choice of orbitals often changes a share by 10 to 60% of itself, and typically moves a centre by 0.1 eV, or by 0.3 for an early metal's d and 0.7 for a metal's p."}, "notes": ["Our DFT code projects the states on free atoms' orbitals, made orthogonal by Löwdin's method, and our own script averages over energy, so counts and shares are approximate.", "A shell's centre is the mean energy of the middle 80% of its filled states, over all its element's atoms, and its marks are the means around their 10% and 90% points. Its count includes its share of the bonds, so a formally empty shell has one too.", "In our tests against measurement (in arXiv:1505.05245 and arXiv:2007.11150), r²SCAN put the d states of Zn and Cd 1.6 to 3.2 eV too high.", "Energies are from the Fermi level, and states are counted down to −12 eV, or −17 for La 5d and Zn 3d. A shell may have gaps between its marks, so its centre is a mean and needn't be a level. Weight in a distant band can pull a mark far out, and the centre too.", "Densities of states are of both spins, and are converged to about 5%, except beside narrow peaks and in dips. Those at the Fermi level are averaged over about 0.1 eV, so beside a steep edge they take in its tail.", "The rest of the states lies in shells that aren't named, such as most elements' outer s, or in no orbital, as between the atoms. Most metals' empty p shells aren't projected on, so their neighbours' counts and shares take in part of that weight.", "The d shell of La is wide enough to take in part of the neighbours' states, so its weight in the filled states and at the Fermi level can be too high.", "The f shell of La is empty in the free atom, so its count is mixed in from other states, and its weight in the filled states and at the Fermi level depends much on the projection."], "values": {"filled_shells": {"La 5d": {"electrons_per_atom": 2.8, "centre_eV": -2.4, "lower_mark_eV": -5.8, "upper_mark_eV": -0.4}, "La 4f": {"electrons_per_atom": 0.2, "centre_eV": -1.47, "lower_mark_eV": -4.0, "upper_mark_eV": -0.2}, "Ni 3d": {"electrons_per_atom": 9.0, "centre_eV": -1.89, "lower_mark_eV": -2.8, "upper_mark_eV": -1.1}, "Zn 3d": {"electrons_per_atom": 9.9, "centre_eV": -7.27, "lower_mark_eV": -7.5, "upper_mark_eV": -7.0}}, "states_at_the_fermi_level_per_eV_per_atom": 0.42, "mean_states_per_eV_per_atom_in_ranges_from_the_fermi_level": {"−1.5 to 0 eV": 0.72, "−0.3 to 0 eV": 0.5, "0 to 0.3 eV": 0.39, "0 to 1.5 eV": 0.5}, "shares_at_the_fermi_level_percent": {"La 5d": 37, "Ni 3d": 19, "La 4f": 5, "Zn 3d": 1, "the rest": 38}, "states_at_the_fermi_level_per_eV_per_atom_of_its_element": {"La 5d": 0.63, "La 4f": 0.092, "Ni 3d": 0.32, "Zn 3d": 0.009}}, "structure": {"cell": {"a": 4.111, "b": 9.721, "c": 7.359}, "sites": [["La", "4c", 0, 0.0532, 0.25], ["Ni", "4c", 0, 0.7859, 0.25], ["Zn", "8f", 0, 0.3361, 0.0548]], "relaxed_in": "r²SCAN", "starting_structure": "a calculated one from the Open Quantum Materials Database"}, "ground_state": {"method": "r²SCAN", "program": "our DFT code", "energy_above_hull_meV_per_atom": 0, "magnetic_order": "none"}, "notes_on_the_results": {"notes": ["Within 1.5 eV of the Fermi level the density of states, per eV and atom and averaged over about 0.1 eV, is highest (1.70) at the lower end of that range. Within 1.5 eV of the Fermi level it is lowest (0.35) at +0.35 eV."]}, "run_times": {"this_property": ["Our DFT code, r²SCAN single point with density of states (8 atoms, 405 k-points, 2,601-point k-mesh for the density of states): 28 s on 16 vCPUs (AMD EPYC)."]}}